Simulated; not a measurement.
{"formula": "SnGeS3", "space_group": "P2_1/c", "property": "Seebeck coefficient against doping and temperature", "of": {"carriers": "holes"}, "method": {"name": "Boltzmann equation at a constant relaxation time, on r²SCAN's bands with spin–orbit coupling and without rVV10", "program": "The DFT code and BoltzTraP2 26.3.1", "known_error": "In our only tests with gaps over 1 eV in r²SCAN, on three oxides and TiCoSb, whose gaps reach 2.2 eV, it fell short of all 14 measured coefficients, typically by a third. Our checks add no k-points between the lines that a note describes, so a value can occasionally be off by several times what they show, above all where many bands cross near an edge, as in a supercell."}, "notes": ["Each mass is that of one parabolic band with as many holes and the same conductivity or Seebeck coefficient.", "The values without an axis are for grains of all orientations side by side. In so low a symmetry the axes are the conductivity's principal ones, which are found anew at each doping and temperature.", "While one sign of carrier conducts, the coefficient depends on how the relaxation time changes with energy, and not on its length. The second set of values has scattering in proportion to the density of states, which in doped crystals missed measurements by more, nearly always falling short, and sometimes had the wrong sign.", "Doping only moves the Fermi level in the static crystal's bands, which is crude at 10²¹ per cm³. Phonon drag and polarons are left out, and whether the crystal can be so doped or so heated isn't calculated.", "The remaining notes are on the crystal's structure and ground state.", "The gap in r²SCAN+rVV10 is typically 20 to 30% too narrow, by our tests."], "caution": "Some of these results are doubtful; see the notes after them.", "values": {"net_doping_per_cm3": [1e+18, 1e+19, 1e+20, 1e+21], "seebeck_coefficient_microvolt_per_K": {"300 K": [471, 276, 108, 44], "600 K": [566, 369, 185, 74], "900 K": [631, 433, 244, 98]}, "seebeck_coefficient_with_scattering_by_density_of_states_microvolt_per_K": {"300 K": [424, 231, 70, -18], "600 K": [507, 310, 124, -6], "900 K": [557, 360, 168, 14]}, "seebeck_coefficient_by_axis_microvolt_per_K": {"best conducting": {"300 K": [469, 274, 106, 44], "600 K": [565, 368, 184, 74], "900 K": [629, 432, 242, 96]}, "second": {"300 K": [478, 283, 114, 58], "600 K": [580, 383, 199, 91], "900 K": [649, 452, 262, 113]}, "third": {"300 K": [470, 274, 103, -3], "600 K": [552, 355, 166, 23], "900 K": [602, 404, 212, 57]}}, "conductivity_over_relaxation_time_1e18_per_ohm_m_s": {"300 K": [0.04, 0.4, 3.8, 26], "600 K": [0.037, 0.37, 3.5, 24], "900 K": [0.032, 0.32, 3.0, 22]}, "conductivity_over_relaxation_time_by_axis_1e18_per_ohm_m_s": {"best conducting": {"300 K": [0.079, 0.78, 7.4, 49], "600 K": [0.071, 0.7, 6.7, 46], "900 K": [0.061, 0.6, 5.8, 41]}, "second": {"300 K": [0.025, 0.25, 2.5, 21], "600 K": [0.024, 0.24, 2.4, 20], "900 K": [0.023, 0.23, 2.2, 18]}, "third": {"300 K": [0.018, 0.18, 1.7, 6.5], "600 K": [0.015, 0.15, 1.4, 6.0], "900 K": [0.012, 0.12, 1.1, 5.4]}}, "undoped_seebeck_coefficient_microvolt_per_K": {"900 K": 156}, "undoped_seebeck_coefficient_with_scattering_by_density_of_states_microvolt_per_K": {"900 K": 631}, "undoped_seebeck_coefficient_by_axis_microvolt_per_K": {"best conducting": {"900 K": 540}, "second": {"900 K": -270}, "third": {"900 K": -108}}, "undoped_conductivity_over_relaxation_time_1e18_per_ohm_m_s": {"900 K": 0.00027}, "undoped_conductivity_over_relaxation_time_by_axis_1e18_per_ohm_m_s": {"best conducting": {"900 K": 0.0004}, "second": {"900 K": 0.00028}, "third": {"900 K": 0.00013}}, "undoped_carriers_of_each_sign_per_cm3": {"900 K": 5000000000000000.0}, "fermi_level_below_the_valence_band_top_eV": {"300 K": [-0.08, -0.01, 0.08, 0.31], "600 K": [-0.21, -0.09, 0.05, 0.29], "900 K": [-0.38, -0.2, 0.0, 0.27]}, "conductivity_mass_in_electron_masses": {"300 K": [0.7, 0.7, 0.74, 1.1], "600 K": [0.76, 0.77, 0.81, 1.2], "900 K": [0.89, 0.89, 0.93, 1.3]}, "seebeck_mass_in_electron_masses": {"300 K": [0.84, 0.84, 0.85, 1.5], "600 K": [0.88, 0.88, 0.91, 1.3], "900 K": [0.97, 0.97, 1.0, 1.2]}, "highest_power_factor_over_relaxation_time_1e10_W_per_m_K2_s": {"300 K": 4.9, "600 K": 14, "900 K": 23}, "doping_at_that_power_factor_per_cm3": {"300 K": 1e+21, "600 K": 7e+20, "900 K": 5e+20}, "seebeck_coefficient_at_that_power_factor_microvolt_per_K": {"300 K": 44, "600 K": 85, "900 K": 139}, "with_a_coefficient_of_at_least_100_microvolt_per_K": {"highest_power_factor_over_relaxation_time_1e10_W_per_m_K2_s": {"300 K": 4.6, "600 K": 13}, "doping_at_that_power_factor_per_cm3": {"300 K": 6e+19, "600 K": 4e+20}, "seebeck_coefficient_at_that_power_factor_microvolt_per_K": {"300 K": 136, "600 K": 101}}, "gap_of_these_bands_eV": 1.65}, "structure": {"cell": {"a": 7.312, "b": 10.14, "c": 6.849, "beta": 105.2}, "sites": [["Sn", "4e", 0.1234, 0.0802, 0.2743], ["Ge", "4e", 0.3177, 0.7093, 0.4966], ["S", "4e", 0.0529, 0.6769, 0.9196], ["S", "4e", 0.2225, 0.5054, 0.415], ["S", "4e", 0.4907, 0.2159, 0.6873]], "relaxed_in": "r²SCAN+rVV10", "starting_structure": "a measured one from the Crystallography Open Database"}, "ground_state": {"method": "r²SCAN+rVV10", "program": "dft", "energy_above_hull_meV_per_atom": 0, "magnetic_order": "none"}, "notes_on_the_results": {"notes": ["The bands have a gap of 1.65 eV, against a gap of 1.66 eV without spin–orbit coupling.", "Within 0.3 eV of their top, the valence bands have maxima at the zone-boundary point k = (0.5, 0, 0) (one valley) and at a point near k = (0.25, 0, 0.08) (2 valleys, 0.29 eV lower). Here k is in the reciprocal axes of the conventional cell. Valleys with a barrier of under 15 meV between them count as one. Where two bands cross, the interpolation can make the crossing look like a valley.", "The sums count the calculated bands' states within 1.2 eV of the band edges, with BoltzTraP2's limit on the Fermi function's argument (fd._FD_XMAX) set to 60. For the second set, our script finds the mean squared velocity at each energy in bins of 0.005 meV, on up to eight randomly shifted k-meshes.", "BoltzTraP2 interpolated the bands from 621 k-points that symmetry leaves distinct, and misses further points near the edges by about 2 meV. The crystal's lattice planes lie up to 10.1 Å apart, so each k-point near a band edge was put on a line of 12 across the zone, at right angles to those planes. As a check, the sums were repeated with lines of half as many, and with a Fourier series that is smoother from one line to the next, each time with other random shifts. That changes the given tables of Seebeck coefficients and conductivities by 4% or less, with a coefficient's size taken as at least 86 μV/K and at most 500.", "The undoped values hang on the gap, and the coefficient above all on the assumption that electrons and holes have the same relaxation time. At 900 K they hold only for a perfect crystal, since a real one's defects can outnumber so few carriers. At 300 and 600 K so few carriers cross the gap that they aren't given.", "The highest power factor is sought among the dopings of 10¹⁷ to 10²¹ per cm³ that give the coefficient the carriers' own sign, and leave the Fermi level within 0.5 eV of the gap. At 300 K it is still rising at one of those limits. At 300 and 600 K its coefficient is under 100 μV/K in size, so the carriers' own conduction of heat would leave a poor thermoelectric.", "The remaining notes are on the crystal's structure and ground state.", "Learned potentials relaxed some other structures of this formula and put them higher, and DFT didn't calculate them, so one may still be lower."]}, "run_times": {"this_property": ["r²SCAN single point (20 atoms, 20 k-points): 8 s on 4 vCPUs (AMD EPYC).", "r²SCAN single point (20 atoms, 90 k-points): 15 s on 16 vCPUs (AMD EPYC).", "r²SCAN single point with band energies, 2 runs (20 atoms, 20 k-points): 9 s (bands at 30 k-points) and 16 s (bands at 78 k-points) on 16 vCPUs (AMD EPYC).", "r²SCAN single point with band energies (20 atoms, 20 k-points, bands at 10 k-points): 10 s on 4 vCPUs (AMD EPYC).", "r²SCAN+SOC single point with band energies, 3 runs (20 atoms, 20 k-points): from 25 s (bands at 32 k-points) to 94 s (bands at 140 k-points) on 16 vCPUs (AMD EPYC), summing to 2.9 min.", "r²SCAN+SOC single point with band energies, 2 runs (20 atoms, 20 k-points): 83 s (bands at 198 k-points) and 6.8 min (bands at 199 k-points) on 16 vCPUs (Intel Xeon).", "BoltzTraP2, band interpolation and Boltzmann transport, 3 runs (20 atoms, 10 bands): from 11 s to 12 s (both of those: 621 irreducible k-points) on 4 vCPUs (Intel Xeon), summing to 35 s.", "BoltzTraP2, band interpolation and search for valleys (20 atoms, 10 bands, 230 irreducible k-points): 4 s on 4 vCPUs (AMD EPYC).", "Together these used 3.2 vCPU-hours."]}}